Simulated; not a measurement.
{"formula": "ScTaPd6", "space_group": "P4/mmm", "property": "plasma frequency and Fermi velocity", "method": {"name": "r²SCAN", "program": "The DFT code and BoltzTraP2 26.3.1", "known_error": "In our tests on 28 metals, its plasma frequencies missed the measured ones by 13% in the median and were mostly too high, most of all in the magnets Fe and FeSn, at 1.7 and 2.6 times the measured."}, "notes": ["BoltzTraP2 interpolated the bands from 400 irreducible k-points. The sums over the Fermi surface are at 300 K, without spin–orbit coupling. The plasma frequency is Drude's, unscreened. All electrons are taken to have one mean free path λ, which isn't calculated. Correlations that make electrons heavier are left out."], "values": {"plasma_frequency_eV": 2.3, "rms_fermi_velocity_1e5_m_per_s": 3.69, "resistivity_times_mean_free_path_1e-16_ohm_m2": 42.5, "lowest_plasma_frequency_eV": 2.08, "highest_plasma_frequency_eV": 2.4, "resistivity_times_mean_free_path_along_best_axis_1e-16_ohm_m2": 36.4, "resistivity_times_mean_free_path_along_worst_axis_1e-16_ohm_m2": 64.2}, "structure": {"cell": {"a": 3.945, "c": 7.918}, "sites": [["Sc", "1a", 0, 0, 0], ["Ta", "1b", 0, 0, 0.5], ["Pd", "1c", 0.5, 0.5, 0], ["Pd", "1d", 0.5, 0.5, 0.5], ["Pd", "4i", 0, 0.5, 0.2579]], "relaxed_in": "r²SCAN", "starting_structure": "a calculated one from the Alexandria database"}, "ground_state": {"method": "r²SCAN", "program": "dft", "energy_above_hull_meV_per_atom": 10, "magnetic_order": "none"}, "notes_on_the_results": {"notes": ["The plasma frequency is 2.40 eV in the ab plane and 2.08 along c, with a root mean square of 2.30. On their own k-mesh, these sums have 0.23 states per eV and atom at the Fermi level.", "The resistivity times λ is 36.4 × 10⁻¹⁶ Ω m² in the ab plane and 64.2 along c, with a harmonic mean of 42.5."]}, "run_times": {"this_property": ["r²SCAN single point with band energies, 2 runs (8 atoms, 384 k-points): 10 s (bands at 72 k-points) and 17 s (bands at 168 k-points) on 4 vCPUs (AMD EPYC).", "r²SCAN single point with band energies, 3 runs (8 atoms, 384 k-points): from 10 s (bands at 400 k-points) to 15 s (bands at 320 k-points) on 16 vCPUs (AMD EPYC), summing to 39 s.", "BoltzTraP2, band interpolation and Boltzmann transport, 3 runs (8 atoms, 5 bands): from 8 s (168 irreducible k-points) to 9 s (72 irreducible k-points) on 4 vCPUs (AMD EPYC), summing to 25 s.", "Together these used 14 vCPU-minutes."]}}